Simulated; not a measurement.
{"material": "amorphous Si₀.₉Al₀.₁N₁.₃ on Ga₂AsSb", "family": "amorphous insulators on silicon, germanium and other cubic channels", "design": {"channel": "Ga2AsSb", "host": "Si", "guest": "Al", "share": 0.1, "nitrogen": 1}, "what": "one periodic stack of amorphous Si₀.₉Al₀.₁N₁.₃ and Ga₂AsSb(001), with two interfaces", "formula": "Al8Ga48As20N112Sb20Si72", "method": "A stack is periodic, with two abrupt interfaces on Ga₂AsSb(001), and has no native oxide, interlayer, hydrogen or fixed charge. Both of the channel's faces end in Ga. The insulator has just enough extra anions to take the electrons of the faces' cut bonds. The channel is an unstrained, ordered cell of eight atoms, and not a random alloy. The insulator was melted and quenched between the faces by the learned potential PET-MAD, with every mass set to 25 u, under restraints that keep the channel whole, its back bonds free of anions, the anions apart and the film unpolarised. Then r²SCAN relaxed it for up to about eight steps at one k-point, with the channel's inner planes held, and lined up the two sides by the potentials at their atoms. The insulator's edges are medians over 6 cells of the glass alone, which PET-MAD quenched and r²SCAN relaxed. They are from PBE0 with 1/ε∞ of exact exchange, in one snapshot of PET-MAD's zero-point and 300 K vibrations. The channel's edges are HSE06's at r²SCAN's lattice, with the valence edge raised as spin–orbit coupling raises r²SCAN's. The code is our DFT code, but for the channel's lattice and spin–orbit shift and the glass's ε∞, which are VASP's.", "check_against_measurements": {"summary": "This method failed its check, against internal photoemission from one group on 12 channels and photoemission from seven groups on silicon. Between channels, a change in the insulator's conduction edge over the channel's valence edge was 0.68 eV off (root mean square), where 0.5 was allowed and predicting no change gives 0.70. A change of insulator was 0.69 eV off for electrons, against 0.64, and 0.87 for holes, against 0.92. Without silica, both were about twice as far off as predicting no change. Against internal photoemission, the conduction edges of insulators other than silica lay 0.5 eV too low on silicon, on average, and 0.5 eV too high on germanium. Barriers for holes were 0.7 eV too high on average, and Al₂O₃'s and HfO₂'s on silicon 0.9 to 2.3 eV too high. Nine of the alloy channels weren't compared, SiGe among them. The channel's gap, which the barrier for electrons subtracts, is unchecked, as are the density, the permittivity and the bonds.", "properties": {}}, "caveats": ["The potential feels no long-range field, and it sets where the ions near the interface end up, and so the interface's dipole. Melting eight pairs again in r²SCAN moved their mean barriers by up to 0.7 eV, and the standard errors leave that out.", "A stack has a gap if r²SCAN gives it over 0.3 eV at its one k-point. The others are averaged in, and the mean is unsound if they are the majority.", "By our own rule, a cell is partly crystallised if its cations' strongest Bragg peak is over half a perfect crystal's. Glassy ones have 0.15 to 0.4 of it, and some lie between.", "The hybrid's gaps of these glasses can miss those of real films by about 2 eV either way. Silica's is 9.9 eV against a measured 8.9 (Afanas'ev and Stesmans, 2000)."], "this_stack": {"electron_barrier_ev": 2.823, "hole_barrier_ev": 1.51, "r2scan_gap_at_one_k_point_ev": 0.752}, "mean_of_all_stacks": {"electron_barrier_ev": 2.517, "hole_barrier_ev": 1.819, "percent_with_a_gap": 60.0}, "partly_crystallised": false, "strongest_bragg_peak_of_the_cations": 0.177, "mean_atom_of_the_channel_faces": {"bonds_to_insulator_anions": 1.688, "bonds_to_insulator_cations": 0.312, "bonds_along_the_face": 0.125, "share_with_under_four_bonds": 0.25}, "largest_force_left_ev_angstrom": 0.107, "quench_ps": 13.8, "structure_from_learned_potential": {"lattice_angstrom": [[11.814, 0.0, 0.0], [0.0, 11.814, 0.0], [0.0, 0.0, 32.861]], "sites_fractional": [["Ga", 0.058, 0.0253, 0.4382], ["Ga", 0.2554, 0.2236, 0.4525], ["Ga", 0.0346, 0.461, 0.4448], ["Ga", 0.2628, 0.7523, 0.4428], ["Ga", 0.4878, 0.9416, 0.4521], ["Ga", 0.8063, 0.3166, 0.4533], ["Ga", 0.5783, 0.546, 0.4519], ["Ga", 0.709, 0.7147, 0.446], ["As", 0.1499, 0.3516, 0.4001], ["Sb", 0.4051, 0.1194, 0.4079], ["As", 0.1319, 0.8667, 0.3996], ["Sb", 0.392, 0.6096, 0.4059], ["As", 0.6503, 0.3893, 0.4052], ["Sb", 0.8697, 0.124, 0.414], ["As", 0.622, 0.8593, 0.4009], ["Sb", 0.8941, 0.621, 0.4095], ["Ga", 0.0044, 0.2392, 0.3611], ["Ga", 0.2541, 0.0089, 0.3605], ["Ga", 0.0064, 0.7463, 0.3589], ["Ga", 0.2469, 0.5001, 0.3596], ["Ga", 0.5231, 0.2582, 0.3619], ["Ga", 0.7404, 0.9993, 0.3621], ["Ga", 0.5044, 0.7436, 0.3574], ["Ga", 0.7548, 0.5106, 0.3595], ["As", 0.125, 0.125, 0.3146], ["Sb", 0.375, 0.375, 0.3146], ["As", 0.125, 0.625, 0.3146], ["Sb", 0.375, 0.875, 0.3146], ["As", 0.625, 0.125, 0.3146], ["Sb", 0.875, 0.375, 0.3146], ["As", 0.625, 0.625, 0.3146], ["Sb", 0.875, 0.875, 0.3146], ["Ga", 0.0087, 0.0, 0.2696], ["Ga", 0.2413, 0.25, 0.2696], ["Ga", 0.0087, 0.5, 0.2696], ["Ga", 0.2413, 0.75, 0.2696], ["Ga", 0.5087, 0.0, 0.2696], ["Ga", 0.7413, 0.25, 0.2696], ["Ga", 0.5087, 0.5, 0.2696], ["Ga", 0.7413, 0.75, 0.2696], ["As", 0.125, 0.375, 0.2247], ["Sb", 0.375, 0.125, 0.2247], ["As", 0.125, 0.875, 0.2247], ["Sb", 0.375, 0.625, 0.2247], ["As", 0.625, 0.375, 0.2247], ["Sb", 0.875, 0.125, 0.2247], ["As", 0.625, 0.875, 0.2247], ["Sb", 0.875, 0.625, 0.2247], ["Ga", 0.0087, 0.25, 0.1797], ["Ga", 0.2413, 0.0, 0.1797], ["Ga", 0.0087, 0.75, 0.1797], ["Ga", 0.2413, 0.5, 0.1797], ["Ga", 0.5087, 0.25, 0.1797], ["Ga", 0.7413, 0.0, 0.1797], ["Ga", 0.5087, 0.75, 0.1797], ["Ga", 0.7413, 0.5, 0.1797], ["As", 0.125, 0.125, 0.1348], ["Sb", 0.375, 0.375, 0.1348], ["As", 0.125, 0.625, 0.1348], ["Sb", 0.375, 0.875, 0.1348], ["As", 0.625, 0.125, 0.1348], ["Sb", 0.875, 0.375, 0.1348], ["As", 0.625, 0.625, 0.1348], ["Sb", 0.875, 0.875, 0.1348], ["Ga", 0.0076, 0.0005, 0.0887], ["Ga", 0.2319, 0.2554, 0.0915], ["Ga", 0.9882, 0.5278, 0.0917], ["Ga", 0.2398, 0.7479, 0.0849], ["Ga", 0.5067, 0.9983, 0.0881], ["Ga", 0.7389, 0.2504, 0.0895], ["Ga", 0.4987, 0.5123, 0.0893], ["Ga", 0.736, 0.751, 0.0856], ["As", 0.0989, 0.3865, 0.0542], ["Sb", 0.3547, 0.1218, 0.0437], ["As", 0.104, 0.8731, 0.0373], ["Sb", 0.3534, 0.6035, 0.037], ["As", 0.6137, 0.3792, 0.0461], ["Sb", 0.8632, 0.118, 0.0441], ["As", 0.6062, 0.8727, 0.0398], ["Sb", 0.8482, 0.6122, 0.0378], ["Ga", 0.9797, 0.2734, 0.0067], ["Ga", 0.2083, 0.0126, 0.9963], ["Ga", 0.9228, 0.7862, 0.9953], ["Ga", 0.1959, 0.4489, 0.9914], ["Ga", 0.4563, 0.2915, 0.0108], ["Ga", 0.7274, 0.9971, 0.9953], ["Ga", 0.5069, 0.7065, 0.9927], ["Ga", 0.6773, 0.4688, 0.9811], ["N", 0.9603, 0.8441, 0.7052], ["N", 0.1793, 0.4863, 0.8553], ["Al", 0.1655, 0.2125, 0.9309], ["N", 0.0636, 0.8739, 0.8356], ["Si", 0.8958, 0.3728, 0.6517], ["N", 0.9332, 0.0473, 0.6712], ["N", 0.4564, 0.5968, 0.5767], ["N", 0.2659, 0.0734, 0.8603], ["N", 0.6386, 0.9981, 0.8791], ["N", 0.8643, 0.7207, 0.566], ["N", 0.8801, 0.3161, 0.9603], ["N", 0.7316, 0.3046, 0.5019], ["N", 0.4264, 0.9851, 0.9204], ["Si", 0.3143, 0.5297, 0.6637], ["Si", 0.2474, 0.8963, 0.6489], ["N", 0.4808, 0.7968, 0.6295], ["N", 0.2282, 0.4851, 0.7783], ["Si", 0.9956, 0.369, 0.9348], ["Si", 0.162, 0.3391, 0.8657], ["Si", 0.6854, 0.0203, 0.5845], ["Si", 0.2674, 0.5731, 0.8188], ["Si", 0.9516, 0.6111, 0.5849], ["Si", 0.4914, 0.7359, 0.5815], ["N", 0.4594, 0.431, 0.892], ["N", 0.862, 0.938, 0.8869], ["Si", 0.3401, 0.5249, 0.591], ["N", 0.9422, 0.3647, 0.4753], ["Si", 0.4443, 0.7455, 0.6792], ["Si", 0.8253, 0.1711, 0.6001], ["Si", 0.4045, 0.2014, 0.5329], ["N", 0.543, 0.2354, 0.5214], ["N", 0.9861, 0.4802, 0.7975], ["N", 0.7368, 0.9786, 0.7089], ["Si", 0.8074, 0.9775, 0.6652], ["Si", 0.1146, 0.4232, 0.8014], ["N", 0.8557, 0.5209, 0.6256], ["Si", 0.2867, 0.905, 0.736], ["Si", 0.0536, 0.9559, 0.709], ["Si", 0.1008, 0.8051, 0.7883], ["N", 0.216, 0.4604, 0.6906], ["N", 0.5438, 0.9896, 0.5865], ["N", 0.9105, 0.483, 0.5544], ["Si", 0.6235, 0.8558, 0.8672], ["Al", 0.6892, 0.2955, 0.8164], ["N", 0.5528, 0.4895, 0.5047], ["N", 0.8826, 0.6579, 0.8645], ["Si", 0.3011, 0.8038, 0.5174], ["Al", 0.3894, 0.1811, 0.8627], ["N", 0.6755, 0.1613, 0.7934], ["N", 0.0132, 0.5085, 0.9212], ["N", 0.8292, 0.2034, 0.7252], ["N", 0.1759, 0.0863, 0.4682], ["Si", 0.6484, 0.6872, 0.7261], ["N", 0.2145, 0.7201, 0.8183], ["Si", 0.7118, 0.9407, 0.501], ["N", 0.4822, 0.8284, 0.8599], ["N", 0.9843, 0.1024, 0.8415], ["Si", 0.9541, 0.1728, 0.7004], ["Si", 0.178, 0.5829, 0.5264], ["Si", 0.7644, 0.2443, 0.9385], ["N", 0.2686, 0.4835, 0.5495], ["N", 0.338, 0.8822, 0.4713], ["N", 0.8358, 0.8492, 0.6385], ["N", 0.1985, 0.0656, 0.9423], ["Si", 0.1477, 0.5495, 0.904], ["N", 0.8812, 0.6548, 0.6951], ["N", 0.0604, 0.1001, 0.7266], ["Si", 0.9913, 0.4016, 0.5225], ["Si", 0.3434, 0.4046, 0.9219], ["Si", 0.7973, 0.4366, 0.5853], ["N", 0.1452, 0.882, 0.7461], ["Al", 0.3925, 0.7679, 0.8191], ["Si", 0.6589, 0.4991, 0.7862], ["N", 0.8423, 0.3185, 0.8376], ["Si", 0.478, 0.9451, 0.6315], ["N", 0.2472, 0.5023, 0.9374], ["Si", 0.1479, 0.6926, 0.6079], ["Si", 0.16, 0.7911, 0.865], ["N", 0.7554, 0.7636, 0.7507], ["N", 0.2479, 0.6824, 0.4983], ["N", 0.5107, 0.1991, 0.8978], ["N", 0.4219, 0.4077, 0.7293], ["N", 0.2589, 0.6086, 0.6236], ["N", 0.3412, 0.9967, 0.628], ["Si", 0.53, 0.3269, 0.9215], ["Si", 0.0181, 0.0234, 0.6285], ["Si", 0.9651, 0.6454, 0.9059], ["N", 0.6175, 0.6024, 0.8757], ["Si", 0.7652, 0.0428, 0.9004], ["N", 0.4039, 0.6019, 0.8309], ["Si", 0.9327, 0.7586, 0.6635], ["Si", 0.687, 0.1714, 0.5127], ["Si", 0.5363, 0.5046, 0.7111], ["N", 0.5143, 0.9924, 0.6791], ["Si", 0.209, 0.3699, 0.5266], ["Si", 0.752, 0.3302, 0.7224], ["N", 0.6223, 0.6081, 0.9672], ["N", 0.499, 0.1558, 0.7373], ["N", 0.6848, 0.0954, 0.9467], ["Si", 0.4143, 0.8394, 0.9055], ["N", 0.2716, 0.2901, 0.8954], ["Si", 0.739, 0.6594, 0.8514], ["N", 0.0151, 0.6913, 0.6285], ["N", 0.4239, 0.3424, 0.9592], ["N", 0.4119, 0.8242, 0.5498], ["N", 0.6613, 0.445, 0.5672], ["N", 0.9721, 0.147, 0.6012], ["N", 0.1058, 0.6832, 0.8936], ["N", 0.0394, 0.2865, 0.8922], ["N", 0.1144, 0.4716, 0.4994], ["Si", 0.9223, 0.2202, 0.8628], ["N", 0.6225, 0.6979, 0.5562], ["N", 0.7518, 0.3909, 0.7703], ["N", 0.8414, 0.9595, 0.7958], ["N", 0.8204, 0.1754, 0.8966], ["Si", 0.8253, 0.8352, 0.9249], ["N", 0.2663, 0.8566, 0.8943], ["N", 0.3747, 0.429, 0.6278], ["N", 0.663, 0.3474, 0.9394], ["Si", 0.3608, 0.289, 0.6291], ["N", 0.4465, 0.1051, 0.8174], ["N", 0.0914, 0.6363, 0.563], ["Al", 0.1307, 0.1303, 0.8266], ["N", 0.5666, 0.9439, 0.503], ["N", 0.733, 0.1401, 0.5606], ["Si", 0.2774, 0.4075, 0.7347], ["N", 0.2976, 0.043, 0.7151], ["N", 0.6083, 0.9573, 0.7691], ["N", 0.6934, 0.7841, 0.908], ["Si", 0.7436, 0.7609, 0.5408], ["N", 0.2044, 0.8274, 0.6043], ["N", 0.9851, 0.7243, 0.7762], ["Si", 0.1996, 0.1356, 0.7395], ["N", 0.7546, 0.0618, 0.627], ["Si", 0.0965, 0.2044, 0.5869], ["N", 0.7414, 0.0682, 0.4817], ["N", 0.7566, 0.8041, 0.4907], ["Si", 0.5132, 0.5149, 0.8536], ["Si", 0.8747, 0.8532, 0.5881], ["Si", 0.7943, 0.5538, 0.6757], ["Si", 0.6158, 0.3669, 0.5223], ["Si", 0.2605, 0.9989, 0.4955], ["N", 0.3027, 0.2797, 0.505], ["Si", 0.5774, 0.5581, 0.5508], ["N", 0.3186, 0.826, 0.6895], ["N", 0.5859, 0.4227, 0.8218], ["N", 0.3556, 0.8925, 0.7839], ["N", 0.8259, 0.4208, 0.6923], ["Al", 0.9292, 0.6241, 0.8119], ["N", 0.5546, 0.7898, 0.7109], ["N", 0.2141, 0.2753, 0.7291], ["Si", 0.8565, 0.426, 0.8052], ["N", 0.2186, 0.0857, 0.7864], ["N", 0.8303, 0.9029, 0.9712], ["N", 0.7749, 0.563, 0.8105], ["N", 0.1662, 0.0709, 0.5806], ["N", 0.6138, 0.3603, 0.7066], ["N", 0.3732, 0.0574, 0.5236], ["Si", 0.1367, 0.925, 0.5718], ["N", 0.823, 0.3118, 0.6114], ["Si", 0.8954, 0.7466, 0.7361], ["N", 0.4727, 0.7411, 0.9363], ["Si", 0.2804, 0.0011, 0.9057], ["Al", 0.1533, 0.3166, 0.6783], ["N", 0.6951, 0.7893, 0.8289], ["N", 0.7543, 0.9075, 0.5582], ["N", 0.5815, 0.5822, 0.7555], ["N", 0.0011, 0.2901, 0.6716], ["N", 0.1059, 0.3168, 0.967], ["Si", 0.7272, 0.8693, 0.7872], ["N", 0.4282, 0.5998, 0.686], ["N", 0.9149, 0.7313, 0.9407], ["N", 0.1221, 0.9623, 0.6611], ["N", 0.3794, 0.2085, 0.5851], ["Si", 0.4241, 0.096, 0.6974], ["Si", 0.2844, 0.1119, 0.6059], ["N", 0.0895, 0.3074, 0.5496], ["Al", 0.7727, 0.0782, 0.7579], ["N", 0.6599, 0.5908, 0.6862], ["Si", 0.5542, 0.0955, 0.7824], ["Si", 0.3295, 0.024, 0.8094], ["Si", 0.6005, 0.6751, 0.922], ["N", 0.2092, 0.234, 0.6297], ["N", 0.9973, 0.9272, 0.5868], ["N", 0.4203, 0.225, 0.6708], ["Si", 0.4923, 0.287, 0.7141], ["N", 0.1906, 0.9, 0.5251], ["Si", 0.55, 0.0669, 0.9132], ["Si", 0.4732, 0.9568, 0.5412], ["N", 0.1362, 0.2902, 0.819], ["Si", 0.9331, 0.9632, 0.8389], ["Si", 0.6035, 0.9288, 0.716]]}, "structure_after_r2scan": {"lattice_angstrom": [[11.814, 0.0, 0.0], [0.0, 11.814, 0.0], [0.0, 0.0, 32.861]], "sites_fractional": [["Ga", 0.0543, 0.0232, 0.4432], ["Ga", 0.2578, 0.2241, 0.4549], ["Ga", 0.0327, 0.4673, 0.4464], ["Ga", 0.2622, 0.7601, 0.4442], ["Ga", 0.4885, 0.9479, 0.454], ["Ga", 0.805, 0.3258, 0.4534], ["Ga", 0.5744, 0.5491, 0.4526], ["Ga", 0.7084, 0.7144, 0.4468], ["As", 0.1551, 0.3582, 0.4034], ["Sb", 0.4071, 0.1233, 0.4091], ["As", 0.1317, 0.8736, 0.4001], ["Sb", 0.3875, 0.6114, 0.4083], ["As", 0.6522, 0.3947, 0.4055], ["Sb", 0.841, 0.104, 0.4302], ["As", 0.6166, 0.8574, 0.4025], ["Sb", 0.8975, 0.6266, 0.4114], ["Ga", 0.0324, 0.2694, 0.3545], ["Ga", 0.2577, 0.0113, 0.3615], ["Ga", 0.0085, 0.7486, 0.359], ["Ga", 0.2496, 0.5049, 0.359], ["Ga", 0.5255, 0.26, 0.3619], ["Ga", 0.7363, 0.9958, 0.3639], ["Ga", 0.5006, 0.7403, 0.358], ["Ga", 0.7587, 0.5167, 0.3601], ["As", 0.125, 0.125, 0.3146], ["Sb", 0.375, 0.375, 0.3146], ["As", 0.125, 0.625, 0.3146], ["Sb", 0.375, 0.875, 0.3146], ["As", 0.625, 0.125, 0.3146], ["Sb", 0.875, 0.375, 0.3146], ["As", 0.625, 0.625, 0.3146], ["Sb", 0.875, 0.875, 0.3146], ["Ga", 0.0087, 0.0, 0.2696], ["Ga", 0.2413, 0.25, 0.2696], ["Ga", 0.0087, 0.5, 0.2696], ["Ga", 0.2413, 0.75, 0.2696], ["Ga", 0.5087, 0.0, 0.2696], ["Ga", 0.7413, 0.25, 0.2696], ["Ga", 0.5087, 0.5, 0.2696], ["Ga", 0.7413, 0.75, 0.2696], ["As", 0.125, 0.375, 0.2247], ["Sb", 0.375, 0.125, 0.2247], ["As", 0.125, 0.875, 0.2247], ["Sb", 0.375, 0.625, 0.2247], ["As", 0.625, 0.375, 0.2247], ["Sb", 0.875, 0.125, 0.2247], ["As", 0.625, 0.875, 0.2247], ["Sb", 0.875, 0.625, 0.2247], ["Ga", 0.0087, 0.25, 0.1797], ["Ga", 0.2413, 0.0, 0.1797], ["Ga", 0.0087, 0.75, 0.1797], ["Ga", 0.2413, 0.5, 0.1797], ["Ga", 0.5087, 0.25, 0.1797], ["Ga", 0.7413, 0.0, 0.1797], ["Ga", 0.5087, 0.75, 0.1797], ["Ga", 0.7413, 0.5, 0.1797], ["As", 0.125, 0.125, 0.1348], ["Sb", 0.375, 0.375, 0.1348], ["As", 0.125, 0.625, 0.1348], ["Sb", 0.375, 0.875, 0.1348], ["As", 0.625, 0.125, 0.1348], ["Sb", 0.875, 0.375, 0.1348], ["As", 0.625, 0.625, 0.1348], ["Sb", 0.875, 0.875, 0.1348], ["Ga", 0.0071, 0.0006, 0.0885], ["Ga", 0.2327, 0.2541, 0.0917], ["Ga", 0.9875, 0.5284, 0.0921], ["Ga", 0.2395, 0.7483, 0.0851], ["Ga", 0.5055, 0.9989, 0.0884], ["Ga", 0.7381, 0.2515, 0.09], ["Ga", 0.4986, 0.5129, 0.0898], ["Ga", 0.7337, 0.7522, 0.0853], ["As", 0.0978, 0.3847, 0.0564], ["Sb", 0.3548, 0.1211, 0.0433], ["As", 0.1014, 0.8703, 0.0375], ["Sb", 0.3523, 0.6022, 0.0383], ["As", 0.615, 0.3809, 0.0469], ["Sb", 0.8609, 0.1182, 0.0447], ["As", 0.6025, 0.8721, 0.04], ["Sb", 0.8471, 0.6113, 0.0378], ["Ga", 0.976, 0.2745, 0.0083], ["Ga", 0.2044, 0.0133, 0.9972], ["Ga", 0.9208, 0.7872, 0.996], ["Ga", 0.1919, 0.4426, 0.9934], ["Ga", 0.4557, 0.2934, 0.0118], ["Ga", 0.7242, 0.999, 0.9964], ["Ga", 0.5032, 0.7055, 0.9934], ["Ga", 0.6746, 0.4693, 0.9814], ["N", 0.9569, 0.8449, 0.7071], ["N", 0.1838, 0.495, 0.8621], ["Al", 0.1581, 0.215, 0.9305], ["N", 0.0574, 0.8743, 0.8378], ["Si", 0.8901, 0.376, 0.6528], ["N", 0.93, 0.0486, 0.6729], ["N", 0.4541, 0.6018, 0.5785], ["N", 0.2612, 0.0744, 0.8628], ["N", 0.6331, 0.9986, 0.8809], ["N", 0.8629, 0.7243, 0.5673], ["N", 0.8746, 0.3174, 0.9624], ["N", 0.7282, 0.3076, 0.5017], ["N", 0.4217, 0.9851, 0.9229], ["Si", 0.3127, 0.5346, 0.6647], ["Si", 0.2439, 0.9007, 0.6508], ["N", 0.477, 0.802, 0.6318], ["N", 0.2237, 0.4828, 0.781], ["Si", 0.9908, 0.371, 0.9365], ["Si", 0.1548, 0.3516, 0.8658], ["Si", 0.683, 0.0238, 0.586], ["Si", 0.2566, 0.5701, 0.8225], ["Si", 0.9504, 0.6151, 0.5862], ["Si", 0.49, 0.7407, 0.5839], ["N", 0.4552, 0.434, 0.8939], ["N", 0.8567, 0.9402, 0.8892], ["Si", 0.3376, 0.5297, 0.5924], ["N", 0.9404, 0.37, 0.4764], ["Si", 0.4401, 0.7505, 0.6817], ["Si", 0.8238, 0.1744, 0.6005], ["Si", 0.4023, 0.2063, 0.5353], ["N", 0.5413, 0.2395, 0.523], ["N", 0.9883, 0.4628, 0.7916], ["N", 0.7321, 0.9813, 0.7099], ["Si", 0.8032, 0.9806, 0.6664], ["Si", 0.1129, 0.3847, 0.7847], ["N", 0.852, 0.5246, 0.6269], ["Si", 0.2795, 0.911, 0.7387], ["Si", 0.0481, 0.9587, 0.7107], ["Si", 0.0953, 0.8056, 0.7906], ["N", 0.2167, 0.4616, 0.6921], ["N", 0.542, 0.9944, 0.5893], ["N", 0.9092, 0.4871, 0.5559], ["Si", 0.6198, 0.8554, 0.8685], ["Al", 0.6853, 0.298, 0.8179], ["N", 0.5508, 0.4947, 0.5058], ["N", 0.8843, 0.6485, 0.8646], ["Si", 0.302, 0.8081, 0.5192], ["Al", 0.3807, 0.1862, 0.8649], ["N", 0.6716, 0.162, 0.7965], ["N", 0.0126, 0.5118, 0.9257], ["N", 0.8222, 0.2051, 0.7263], ["N", 0.1749, 0.0897, 0.4704], ["Si", 0.6454, 0.6907, 0.7279], ["N", 0.2071, 0.7211, 0.8208], ["Si", 0.7119, 0.9396, 0.5039], ["N", 0.4782, 0.8281, 0.8614], ["N", 0.9808, 0.1032, 0.8449], ["Si", 0.9466, 0.175, 0.7017], ["Si", 0.1775, 0.588, 0.5278], ["Si", 0.7592, 0.2444, 0.9403], ["N", 0.2667, 0.4877, 0.5511], ["N", 0.34, 0.8875, 0.4734], ["N", 0.8332, 0.853, 0.6396], ["N", 0.1929, 0.0683, 0.9439], ["Si", 0.1483, 0.5551, 0.9088], ["N", 0.8778, 0.6562, 0.6963], ["N", 0.053, 0.1046, 0.7289], ["Si", 0.99, 0.4063, 0.5236], ["Si", 0.3374, 0.4076, 0.9232], ["Si", 0.7955, 0.4411, 0.5863], ["N", 0.1385, 0.8859, 0.7486], ["Al", 0.3845, 0.7669, 0.8212], ["Si", 0.6572, 0.4994, 0.7873], ["N", 0.8381, 0.3189, 0.8385], ["Si", 0.4739, 0.9504, 0.6342], ["N", 0.2455, 0.5051, 0.9427], ["Si", 0.1452, 0.6976, 0.6091], ["Si", 0.1545, 0.7921, 0.8672], ["N", 0.753, 0.766, 0.752], ["N", 0.2498, 0.6865, 0.5], ["N", 0.5028, 0.2002, 0.9], ["N", 0.4198, 0.4116, 0.7322], ["N", 0.2554, 0.6127, 0.625], ["N", 0.3375, 0.0022, 0.6303], ["Si", 0.5238, 0.3285, 0.9231], ["Si", 0.0152, 0.0266, 0.6303], ["Si", 0.9621, 0.6451, 0.9075], ["N", 0.6168, 0.6028, 0.8763], ["Si", 0.7596, 0.0454, 0.9014], ["N", 0.3963, 0.6022, 0.8325], ["Si", 0.9284, 0.7613, 0.6652], ["Si", 0.6817, 0.1769, 0.514], ["Si", 0.5345, 0.5086, 0.7124], ["N", 0.5079, 0.9977, 0.682], ["Si", 0.2073, 0.3745, 0.5281], ["Si", 0.7455, 0.3316, 0.7227], ["N", 0.6188, 0.6087, 0.9683], ["N", 0.4938, 0.1616, 0.7401], ["N", 0.6806, 0.0974, 0.948], ["Si", 0.4105, 0.8397, 0.9069], ["N", 0.2642, 0.2951, 0.8963], ["Si", 0.7408, 0.6555, 0.8507], ["N", 0.012, 0.6956, 0.6297], ["N", 0.4183, 0.3446, 0.961], ["N", 0.4143, 0.8294, 0.5511], ["N", 0.6597, 0.4496, 0.5678], ["N", 0.9697, 0.1509, 0.6033], ["N", 0.1026, 0.6881, 0.8982], ["N", 0.0329, 0.2915, 0.8934], ["N", 0.1134, 0.4766, 0.5007], ["Si", 0.9179, 0.2227, 0.8643], ["N", 0.6211, 0.7013, 0.5588], ["N", 0.7454, 0.3879, 0.7709], ["N", 0.8378, 0.962, 0.7977], ["N", 0.8164, 0.1778, 0.8985], ["Si", 0.8195, 0.8365, 0.9267], ["N", 0.2624, 0.858, 0.8963], ["N", 0.3718, 0.434, 0.6294], ["N", 0.6567, 0.3465, 0.9419], ["Si", 0.3544, 0.2943, 0.6316], ["N", 0.4408, 0.1082, 0.82], ["N", 0.0899, 0.6406, 0.5643], ["Al", 0.1278, 0.13, 0.8312], ["N", 0.5695, 0.9629, 0.5056], ["N", 0.7324, 0.1402, 0.5604], ["Si", 0.2781, 0.421, 0.7373], ["N", 0.2892, 0.0529, 0.7182], ["N", 0.6064, 0.9613, 0.771], ["N", 0.6875, 0.7879, 0.9107], ["Si", 0.7418, 0.7623, 0.5428], ["N", 0.2024, 0.8323, 0.6058], ["N", 0.9831, 0.7206, 0.7777], ["Si", 0.1882, 0.1402, 0.7439], ["N", 0.7537, 0.066, 0.6278], ["Si", 0.0932, 0.2089, 0.5885], ["N", 0.7467, 0.0686, 0.482], ["N", 0.7511, 0.804, 0.4925], ["Si", 0.5082, 0.5168, 0.8545], ["Si", 0.8751, 0.8561, 0.5896], ["Si", 0.7895, 0.5572, 0.6767], ["Si", 0.6139, 0.3723, 0.5231], ["Si", 0.2612, 0.0031, 0.4973], ["N", 0.302, 0.2842, 0.507], ["Si", 0.5745, 0.5628, 0.5523], ["N", 0.3144, 0.8326, 0.692], ["N", 0.5828, 0.4246, 0.8231], ["N", 0.3494, 0.8956, 0.7864], ["N", 0.8194, 0.4234, 0.6931], ["Al", 0.9357, 0.6107, 0.8117], ["N", 0.5503, 0.7933, 0.7133], ["N", 0.1831, 0.2951, 0.7396], ["Si", 0.8568, 0.4187, 0.8032], ["N", 0.2115, 0.0874, 0.7895], ["N", 0.8269, 0.9027, 0.9735], ["N", 0.7772, 0.5606, 0.8099], ["N", 0.164, 0.0763, 0.5822], ["N", 0.6081, 0.3643, 0.7072], ["N", 0.3719, 0.0628, 0.5259], ["Si", 0.1355, 0.9299, 0.5729], ["N", 0.8198, 0.315, 0.6119], ["Si", 0.893, 0.7465, 0.7379], ["N", 0.4686, 0.7402, 0.9376], ["Si", 0.2761, 0.0018, 0.9079], ["Al", 0.1444, 0.3241, 0.681], ["N", 0.6953, 0.7892, 0.8308], ["N", 0.7524, 0.9111, 0.5589], ["N", 0.5807, 0.5841, 0.757], ["N", 0.9949, 0.2934, 0.6736], ["N", 0.1003, 0.3155, 0.9688], ["Si", 0.7254, 0.8701, 0.789], ["N", 0.4237, 0.6041, 0.6883], ["N", 0.9063, 0.7297, 0.9419], ["N", 0.1184, 0.9664, 0.663], ["N", 0.3758, 0.2145, 0.5874], ["Si", 0.4176, 0.1015, 0.7006], ["Si", 0.2814, 0.1167, 0.6078], ["N", 0.0874, 0.312, 0.5511], ["Al", 0.7654, 0.0791, 0.76], ["N", 0.6555, 0.5949, 0.6874], ["Si", 0.5496, 0.0992, 0.7852], ["Si", 0.3245, 0.0263, 0.8117], ["Si", 0.598, 0.6757, 0.9225], ["N", 0.2051, 0.2393, 0.6326], ["N", 0.9958, 0.9321, 0.5878], ["N", 0.4102, 0.2316, 0.6746], ["Si", 0.4881, 0.2914, 0.7162], ["N", 0.1907, 0.9041, 0.5266], ["Si", 0.5438, 0.068, 0.9143], ["Si", 0.4725, 0.9636, 0.5437], ["N", 0.1341, 0.2879, 0.8217], ["Si", 0.9287, 0.9651, 0.841], ["Si", 0.5991, 0.9323, 0.7179]]}, "definitions": "The barrier for holes is the channel's valence edge less the insulator's, and that for electrons is the insulator's conduction edge less the channel's. By our own rule, the glass's valence edge passes over one filled level for every 20 anions, which in oxides usually puts it 0.2 to 0.7 eV under the highest, and with nitrogen can put it further. Its conduction edge passes over up to as many empty levels that are spread over fewer than ten atoms.", "run_times": ["r²SCAN and HSE06 on the channel's crystal in our DFT code (8 atoms): 91 s on 16 vCPUs (AMD EPYC).", "melt, quench and vibrations of the glass with PET-MAD, 6 runs (131 atoms): 1,105 to 1,220 s each on 4 vCPUs (Intel Xeon).", "r²SCAN relaxation of the glass in our DFT code, 6 runs (131 atoms): 86 to 969 s each on 16 vCPUs (AMD EPYC, Intel Xeon).", "levels of the glass in our DFT code, once with HSE06 and twice with dielectric-dependent PBE0, 6 runs (131 atoms): 149 to 343 s each on 16 vCPUs (AMD EPYC, Intel Xeon).", "melt and quench of the insulator on the channel with PET-MAD, 10 runs (280 atoms): 1,093 to 2,059 s each on 16 vCPUs (AMD EPYC).", "r²SCAN relaxation of the stack in our DFT code, 10 runs (280 atoms): 195 to 522 s each on 16 vCPUs (AMD EPYC, Intel Xeon)."]}